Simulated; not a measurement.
{"formula": "Sr3Mn2O5Cl2", "space_group": "I4/mmm", "property": "plasma frequency and Fermi velocity", "method": {"name": "r²SCAN+U (U = 1.7 eV on Mn)", "program": "The DFT code and BoltzTraP2 26.3.1", "known_error": "In our tests on 28 metals, its plasma frequencies missed the measured ones by 13% in the median and were mostly too high, most of all in the magnets Fe and FeSn, at 1.7 and 2.6 times the measured."}, "notes": ["BoltzTraP2 interpolated the bands from 273 irreducible k-points. The sums over the Fermi surface are at 300 K, without spin–orbit coupling. The plasma frequency is Drude's, unscreened. All electrons are taken to have one mean free path λ, which isn't calculated. Correlations that make electrons heavier are left out.", "These figures depend on the U, and this method can leave a real Mott insulator metallic.", "These are the figures of the magnetic order that is given, and can change much with that order.", "The remaining notes are on the crystal's structure and ground state.", "r²SCAN+U can choose the wrong magnetic order, or give one to a crystal that really has none."], "caution": "Some of these results are doubtful; see the notes after them.", "values": {"plasma_frequency_eV": 1.97, "rms_fermi_velocity_1e5_m_per_s": 3.53, "resistivity_times_mean_free_path_1e-16_ohm_m2": 54.3, "lowest_plasma_frequency_eV": 0.1, "highest_plasma_frequency_eV": 2.41, "resistivity_times_mean_free_path_along_best_axis_1e-16_ohm_m2": 36.3, "resistivity_times_mean_free_path_along_worst_axis_1e-16_ohm_m2": null, "spin_polarisation_of_current_percent": 100}, "structure": {"cell": {"a": 3.955, "c": 23.821}, "sites": [["Sr", "2a", 0, 0, 0], ["Sr", "4e", 0, 0, 0.1553], ["Mn", "4e", 0, 0, 0.4195], ["O", "2b", 0, 0, 0.5], ["O", "8g", 0, 0.5, 0.0887], ["Cl", "4e", 0, 0, 0.2963]], "relaxed_in": "r²SCAN+U (U = 1.7 eV on Mn)", "starting_structure": "a guess, made by putting other elements into another crystal's structure, and relaxing or resizing it with learned potentials"}, "ground_state": {"method": "r²SCAN+U", "program": "dft", "energy_above_hull_meV_per_atom": 1, "magnetic_order": "ferromagnetic", "kind_of_order_is_decided_in_this_method": false}, "notes_on_the_results": {"notes": ["The plasma frequency is 2.41 eV in the ab plane and 0.10 along c, with a root mean square of 1.97.", "The resistivity times λ is 36.3 × 10⁻¹⁶ Ω m² in the ab plane and 8900 along c, with a harmonic mean of 54.3. A product of over 999 isn't given as a value, since it is only rough, and the k-mesh's noise can make it far too low.", "The mean plasma frequency is 1.97 eV for the majority spin and 0.00 eV for the minority spin, which add in squares. In these sums the two spins have 0.18 and 0.00 states per eV and atom. With one relaxation time, the current's spin polarisation is 100%, in favour of the majority spin.", "A plasma frequency under 0.2 eV may be mostly the k-mesh's noise.", "The remaining notes are on the crystal's structure and ground state.", "The magnetic order is undecided, since the lowest states are too close to rank with confidence.", "The Mn ions lie on a symmetry axis and, by a rough count from the net moment, may have their d level partly filled, and no run started from a Jahn–Teller distortion that alternates from ion to ion. So r²SCAN+U could have missed a gap that needs such a distortion, or an order of the orbitals or charges.", "The crystal comes out as a metal with its U, which suits insulators: a U favours moments, and an order of charges or orbitals that would open a gap can be missed."]}, "run_times": {"this_property": ["r²SCAN+U single point with band energies, 5 runs (12 atoms, 675 k-points, spin-polarised): from 17 s (bands at 119 k-points) to 56 s (bands at 320 k-points) on 16 vCPUs, summing to 2.7 min.", "BoltzTraP2, band interpolation and Boltzmann transport, 3 runs (12 atoms, 3 bands): from 4 s (51 irreducible k-points) to 5 s (273 irreducible k-points) on 4 vCPUs (AMD EPYC), summing to 13 s.", "Together these used 44 vCPU-minutes."]}}